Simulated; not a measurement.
{"formula": "CdCrPa2O8", "space_group": "I-4", "property": "orbital make-up of the electronic states", "method": {"name": "r²SCAN, with Löwdin's projections of the states", "program": "our DFT code", "known_error": "In our tests on 61 crystals, our DFT code and VASP agreed within 0.05 eV on a centre and 1 point on a share nine times in ten, but another choice of orbitals often changes a share by 10 to 60% of itself, and typically moves a centre by 0.1 eV, or by 0.3 for an early metal's d and 0.7 for a metal's p."}, "notes": ["Our DFT code projects the states on free atoms' orbitals, made orthogonal by Löwdin's method, and our own script averages over energy, so counts and shares are approximate.", "A shell's centre is the mean energy of the middle 80% of its filled states, over all its element's atoms, and its marks are the means around their 10% and 90% points. Its count includes its share of the bonds, so a formally empty shell has one too.", "What a shell has below the lowest energy that is counted, as in the 2s bands of N, O and F, is left out, so its count can be short.", "In our tests against measurement (in arXiv:1505.05245 and arXiv:2007.11150), r²SCAN put the d states of Zn and Cd 1.6 to 3.2 eV too high.", "Energies are from the valence-band top, and states are counted down to −12 eV, or −17 for Cd 4d. A shell may have gaps between its marks, so its centre is a mean and needn't be a level. Weight in a distant band can pull a mark far out, and the centre too.", "In reality the 5f states of Pa are much changed by spin–orbit coupling and by correlation, which are left out, so their figures are only a rough guide.", "The shares of the highest filled and the lowest empty state are means over any states that are degenerate with them. Those within 0.3 eV can differ, since a flatter band nearby can outweigh that state.", "The rest of the states lies in shells that aren't named, such as most elements' outer s, or in no orbital, as between the atoms. Most metals' empty p shells aren't projected on, so their neighbours' counts and shares take in part of that weight.", "The d shell of Pa is wide enough to take in part of the neighbours' states, so its weight in the filled states can be too high.", "The remaining notes are on the crystal's structure and ground state.", "Few compounds of Pa have been made, so a missing competing phase is likelier than usual.", "r²SCAN can choose the wrong magnetic order, or give one to a crystal that really has none."], "caution": "The crystal's structure or ground state is in some doubt; see the notes after the results.", "structure": {"cell": {"a": 5.26, "c": 10.932}, "sites": [["Cd", "2a", 0, 0, 0], ["Cr", "2c", 0, 0.5, 0.25], ["Pa", "2b", 0, 0, 0.5], ["Pa", "2d", 0, 0.5, 0.75], ["O", "8g", 0.1818, 0.2735, 0.337], ["O", "8g", 0.1896, 0.304, 0.5965]], "relaxed_in": "r²SCAN", "starting_structure": "a calculated one from the Alexandria database"}, "values": {"filled_shells": {"Cd 4d": {"electrons_per_atom": 9.9, "centre_eV": -7.4, "lower_mark_eV": -7.6, "upper_mark_eV": -5.4}, "Cr 3d": {"electrons_per_atom": 3.9, "centre_eV": -3.37, "lower_mark_eV": -5.4, "upper_mark_eV": -0.2}, "Pa 6d": {"electrons_per_atom": 1.5, "centre_eV": -4.55, "lower_mark_eV": -6.1, "upper_mark_eV": -2.5}, "Pa 5f": {"electrons_per_atom": 1.4, "centre_eV": -3.11, "lower_mark_eV": -4.9, "upper_mark_eV": -1.5}, "O 2p": {"electrons_per_atom": 4.7, "centre_eV": -3.42, "lower_mark_eV": -5.4, "upper_mark_eV": -1.7}}, "shares_within_0.3_eV_of_the_valence_band_top_percent": {"Cr 3d": 49, "O 2p": 38, "Pa 5f": 6, "Pa 6d": 3, "the rest": 4}, "shares_within_0.3_eV_of_the_conduction_band_bottom_percent": {"Cr 3d": 43, "Pa 5f": 34, "O 2p": 14, "Pa 6d": 2, "the rest": 6}, "shares_of_the_highest_filled_state_percent": {"Cr 3d": 47, "O 2p": 41, "Pa 5f": 8, "Pa 6d": 1, "the rest": 4}, "shares_of_the_lowest_empty_state_percent": {"Pa 5f": 44, "Cr 3d": 38, "O 2p": 10, "Pa 6d": 2, "the rest": 6}, "other_spins_edge_below_the_valence_band_top_eV": 1.31, "other_spins_edge_above_the_conduction_band_bottom_eV": 0.41, "top_and_bottom_have_opposite_spins": false}, "ground_state": {"method": "r²SCAN", "program": "our DFT code", "energy_above_hull_meV_per_atom": 75, "magnetic_order": "ferromagnetic", "kind_of_order_is_decided_in_this_method": false}, "notes_on_the_results": {"notes": ["The remaining notes are on the crystal's structure and ground state.", "The magnetic order is undecided, since the lowest states are too close to rank with confidence.", "The gap depends on the order: in r²SCAN and on the same k-points, another state, with opposed spins and no net moment, has a gap that is 0.08 eV wider.", "Without a U, the gap in r²SCAN of a compound with moments on an open d shell can be several times too narrow."]}, "run_times": {"this_property": ["Our DFT code, r²SCAN single point with density of states (12 atoms, 6×6×6 k-mesh, 12×12×12 k-mesh for the density of states, spin-polarised): 84 s on 16 vCPUs (Intel Xeon)."]}}